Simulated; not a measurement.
{"formula": "Li2CrF6", "space_group": "P2_1/c", "property": "dielectric response", "method": {"name": "r²SCAN+U (U = 1 eV on Cr) finite displacements for the vibrations and the Born charges, by forces and Berry phases, and HSE06 perturbation theory for the electronic permittivity, at 0 K, in its magnetic order", "program": "dft", "known_error": "In our tests of this method on magnetic insulators in which HSE06 gave a value, most of them with a U, the electronic permittivity was typically 5% from the measured one (12 crystals, whose mean errors reached 10%), and the static one typically 7% (15, many measured at room temperature, whose mean errors reached 21%)."}, "notes": ["Perturbation theory here doesn't take r²SCAN with spin, so the electronic permittivity is HSE06's, on the same structure.", "The indices and the reflectance, at normal incidence, hold well below the gap and above the vibrations, and the polarisability is by Clausius and Mossotti's relation. A single permittivity is a mean over directions, and the single index and the reflectance follow from the mean electronic permittivity. The principal indices are listed lowest first, and the birefringence is their spread.", "Tensors have x along a and y in the plane of a and b, and a Born tensor is that of the atom at its site's listed position, with a row for each direction of the field. An element's sites are numbered in the structure's order.", "The listed frequencies are harmonic, at Γ and transverse, with each degenerate set given once. Stability away from Γ wasn't calculated.", "The remaining notes are on the crystal's structure and ground state.", "In our tests on five chlorides and bromides, the gap in r²SCAN with a U was up to 1.5 eV too narrow. We have tested no fluoride, whose gap may be several eV too narrow.", "r²SCAN+U can choose the wrong magnetic order, or give one to a crystal that really has none."], "caution": "Some of these results are doubtful; see the notes after them.", "structure": {"cell": {"a": 4.56, "b": 4.562, "c": 9.878, "beta": 116.67}, "sites": [["Li", "4e", 0.3462, -0.0015, 0.3348], ["Cr", "2a", 0, 0, 0], ["F", "4e", 0.0428, 0.6919, 0.349], ["F", "4e", 0.2799, 0.2185, 0.4988], ["F", "4e", 0.348, 0.6941, 0.655]], "relaxed_in": "r²SCAN+U (U = 1 eV on Cr)", "starting_structure": "a calculated one from the Materials Project"}, "values": {"static_permittivity": 7.42, "electronic_permittivity": 2.42, "ionic_permittivity": 5.01, "refractive_index": 1.55, "principal_refractive_indices": [1.545, 1.551, 1.567], "birefringence": 0.023, "reflectance_below_the_gap": 0.047, "electronic_polarisability_Å3_per_formula_unit": 7.03, "static_permittivity_tensor": [[7.78, 0, -0.14], [0, 7.74, 0], [-0.14, 0, 6.75]], "electronic_permittivity_tensor": [[2.41, 0, -0.03], [0, 2.4, 0], [-0.03, 0, 2.44]], "born_charges_e": [{"site": "Li", "mean": 1.21, "tensor": [[1.2, 0.06, -0.01], [0.06, 1.2, 0.02], [-0.01, -0.02, 1.24]]}, {"site": "Cr", "mean": 3.97, "tensor": [[3.97, 0.3, -0.18], [0.3, 3.96, 0.08], [-0.18, 0.17, 3.97]]}, {"site": "F1", "mean": -1.05, "tensor": [[-0.92, -0.3, 0.46], [-0.29, -0.91, 0.43], [0.43, 0.43, -1.32]]}, {"site": "F2", "mean": -1.08, "tensor": [[-1.33, 0.71, 0.03], [0.71, -1.33, 0.01], [0.04, 0.03, -0.59]]}, {"site": "F3", "mean": -1.06, "tensor": [[-0.93, -0.31, -0.38], [-0.31, -0.93, -0.41], [-0.37, -0.37, -1.31]]}], "infrared_active_frequencies_cm-1": [94, 94, 144, 195, 225, 233, 239, 240, 246, 265, 289, 295, 307, 315, 319, 342, 345, 352, 356, 380, 387, 568, 573, 588, 604, 614, 711], "permittivity_that_each_adds": [0.02, 0.05, 0.01, 0.1, 0.44, 0.09, 0.25, 0.71, 0.36, 0.0, 0.11, 0.09, 0.01, 0.11, 0.18, 0.01, 0.93, 0.28, 0.28, 0.03, 0.05, 0.29, 0.31, 0.19, 0.0, 0.08, 0.0], "other_optical_frequencies_cm-1": [67, 111, 148, 149, 177, 177, 243, 246, 289, 294, 309, 313, 319, 326, 340, 346, 391, 452, 452, 457, 511, 546, 613, 620], "highest_polar_longitudinal_frequency_cm-1": 735}, "ground_state": {"method": "r²SCAN+U", "program": "dft", "energy_above_hull_meV_per_atom": 0, "magnetic_order": "ferromagnetic", "kind_of_order_is_decided_in_this_method": false}, "notes_on_the_results": {"notes": ["Of the 5.01 that the ions add to the mean permittivity, 0.93 comes from the vibration at 345 cm⁻¹ (kinetic energy 80% Li and 20% F), 0.71 from that at 240 cm⁻¹ (66% F and 32% Li) and 0.44 from that at 225 cm⁻¹ (64% F and 30% Li). The polar vibrations' mean frequency, weighted by what each adds and taken over inverse squares, is 295 cm⁻¹. That leaves out those under 195 cm⁻¹, which together add only 0.09.", "The lowest optical vibration's kinetic energy is 100% F, and the highest one's 49% F and 47% Cr.", "Where the gap without exact exchange is narrow or closed, as it is here, HSE06's electronic permittivity can be far off.", "The structure's symmetry forbids piezoelectricity.", "For comparison, the crystal was relaxed again and calculated wholly in PBEsol, with a U of 2.8 eV on Cr. Its volume there is 1.5% larger, and its space group is P4_2/mnm. Its gap on the k-mesh is then 0.87 eV. That gives a mean electronic permittivity of 2.73 and a static one of 8.35, with the lowest vibration at 70 cm⁻¹. That relaxation, and any run in PBEsol with phonons or Berry phases, count in this record's times, but not in its values.", "The remaining notes are on the crystal's structure and ground state.", "The magnetic order is undecided, since the lowest states are too close to rank with confidence."]}, "run_times": {"this_property": ["r²SCAN+U finite-difference Γ-point phonons with their ground state (18 atoms, 140 k-points, spin-polarised): 28 min on 16 vCPUs (Intel Xeon).", "r²SCAN+U single point with Berry-phase polarisation, 28 runs (18 atoms, 320 k-points, spin-polarised): 17 s to 1.7 min each on 16 vCPUs, summing to 25 min.", "HSE06 single point (18 atoms, 48 k-points, spin-polarised): 3.8 min on 16 vCPUs (AMD EPYC).", "HSE06 DFPT permittivity and Born charges with their ground state (18 atoms, 48 k-points, further k-points of its own for the field's response, spin-polarised): 3.6 min on 32 vCPUs (Intel Xeon).", "PBEsol+U single point, 4 runs (18 atoms, spin-polarised): from 10 s (36 k-points, light settings) to 12 s (48 k-points) on 4 vCPUs (AMD EPYC), summing to 45 s.", "PBEsol+U single point (18 atoms, 256 k-points, spin-polarised): 15 s on 16 vCPUs (AMD EPYC).", "PBEsol+U search for the lowest filling of the orbitals, 2 runs (18 atoms, 18 k-points, spin-polarised, light settings): 7 to 77 s each on 4 vCPUs (AMD EPYC).", "PBEsol+U relaxation, 2 runs (18 atoms, spin-polarised): 16 s (192 k-points, 2 steps) and 23 s (100 k-points, 10 steps) on 16 vCPUs (AMD EPYC).", "PBEsol+U single point with band energies, 2 runs (18 atoms, 192 k-points, spin-polarised): 14 s (bands at 21 k-points) and 18 s (bands at 196 k-points) on 16 vCPUs (AMD EPYC).", "PBEsol+U DFPT Γ-point phonons, permittivity and Born charges with their ground state (18 atoms, 140 k-points, further k-points of its own for the field's response, spin-polarised): 2.5 min on 16 vCPUs (AMD EPYC).", "Together these used 18 vCPU-hours."]}}